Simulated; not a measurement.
{"formula": "In4(P2S6)3", "space_group": "P2_1/c", "property": "relaxed structure and ground state", "method": {"name": "PBE+D3", "program": "dft", "in_general": "The crystal is relaxed with density functional theory in a plane-wave PAW code, using PBE+D3, with spin. That is PBE, a GGA functional, with the D3(BJ) correction for dispersion forces. DFT starts from a learned potential's guess (PET-MAD or PET-OMat) where that lies near the starting structure, and from the starting structure too where the guess goes far. A few collinear magnetic orders are tried wherever a moment survives, and the relaxation keeps the starting symmetry unless such an order lowers it. All this is at 0 K, for perfectly ordered crystals, without zero-point energy, spin–orbit coupling or a Hubbard U."}, "notes": ["Its formula, as written here, counts as 2 formula units."], "structure": {"cell": {"a": 6.771, "b": 10.52, "c": 18.195, "beta": 107.46}, "sites": [["In", "4e", 0.0009, 0.1493, 0.3238], ["In", "4e", 0.0017, 0.1794, 0.0116], ["P", "4e", 0.1717, 0.0099, 0.8534], ["P", "4e", 0.1742, 0.5137, 0.6861], ["P", "4e", 0.1733, 0.003, 0.5162], ["S", "4e", 0.2517, 0.5067, 0.5837], ["S", "4e", 0.2508, 0.513, 0.918], ["S", "4e", 0.2523, 0.1751, 0.9171], ["S", "4e", 0.2553, 0.0223, 0.7561], ["S", "4e", 0.2568, 0.6589, 0.0827], ["S", "4e", 0.2633, 0.6535, 0.4126], ["S", "4e", 0.2626, 0.674, 0.7477], ["S", "4e", 0.2641, 0.1503, 0.2441], ["S", "4e", 0.2657, 0.1553, 0.5866]], "relaxed_in": "PBE+D3", "starting_structure": "a measured one from the Crystallography Open Database", "before_relaxation": {"space_group": "P2_1/c", "cell": {"a": 6.842, "b": 10.528, "c": 18.266, "beta": 107.67}, "sites": [["In", "4e", 0.0017, 0.1505, 0.3237], ["In", "4e", 0.0024, 0.1801, 0.012], ["P", "4e", 0.1702, 0.008, 0.8538], ["P", "4e", 0.1697, 0.5129, 0.6851], ["P", "4e", 0.1706, 0.0023, 0.5161], ["S", "4e", 0.2454, 0.5045, 0.5837], ["S", "4e", 0.2462, 0.5104, 0.918], ["S", "4e", 0.2476, 0.1735, 0.9162], ["S", "4e", 0.2523, 0.0173, 0.7567], ["S", "4e", 0.2518, 0.6574, 0.0814], ["S", "4e", 0.259, 0.6532, 0.4138], ["S", "4e", 0.2588, 0.674, 0.7457], ["S", "4e", 0.261, 0.149, 0.2445], ["S", "4e", 0.2622, 0.155, 0.5847]]}}, "values": {"volume_Å3_per_atom": 22.08, "density_g_per_cm3": 3.28, "formation_energy_eV_per_atom": -0.399, "band_gap_eV": 1.53, "least_direct_gap_eV": 1.61, "magnetic_order": "none"}, "measured": ["Measured at an unlisted temperature: a = 6.842 Å, b = 10.528 Å, c = 18.266 Å and β = 107.67° (Diehl and Carpentier, Acta Crystallographica B 34, 1097, 1978; COD 2106499). The relaxed volume is 1.4% smaller. In the measured cell, the relaxed fractional coordinates put every atom within 0.06 Å of its measured place."], "notes_on_the_results": {"notes": ["Relaxed In₄(P₂S₆)₃ (its formula unit is taken as In₂P₃S₉): space group P2_1/c, 56 atoms in the primitive cell, 22.08 Å³ per atom, 3.28 g/cm³", "Neighbours: In1 and In2 have 6 S at 2.57 to 2.78 Å [InS₆ octahedron, angles 80 to 106°]. P1, P2 and P3 have 3 S at 2.01 to 2.08 Å and 1 P at 2.23 to 2.24 Å. S1, S3 and S5 have 1 P at 2.07 to 2.08 Å and 2 In at 2.66 to 2.78 Å. S2, S4, S6, S7, S8 and S9 have 1 P at 2.01 to 2.03 Å and 1 In at 2.57 to 2.64 Å (P–S–In 97 to 106°). The shortest In–In distance is 3.80 Å.", "The strongest bonds, judged by their lengths, form layers, and the shortest contact between those is S–S at 3.62 Å.", "Formation energy: −0.399 eV per atom, from fcc In (space group Fm-3m, not its usual form), black P (space group Cmce; measured enthalpies usually start from red P or else from white P, which lies higher) and orthorhombic S₈ (space group Fddd).", "Magnetism: no moments survive from a start with parallel spins.", "Band gap (PBE+D3): 1.53 eV, indirect, from the zone-boundary point k = (0.5, 0, 0) to Γ. The least direct gap is 1.61 eV, at Γ. Here k is in the reciprocal axes of the conventional cell."]}, "run_times": {"this_calculation": ["The learned potential PET-MAD, first guess at the structure, which DFT may not use (56 atoms): 12 s on 4 vCPUs (Intel Xeon).", "PBE+D3 single point (56 atoms, 12 k-points, spin-polarised): 34 s on 16 vCPUs (Intel Xeon).", "PBE+D3 relaxation, 2 runs (56 atoms): 24 s (36 k-points, 2 steps) and 27 s (12 k-points, 9 steps) on 16 vCPUs.", "PBE+D3 single point with band energies, 2 runs (56 atoms, 12 k-points): 16 s (bands at 11 k-points) and 57 s (bands at 35 k-points) on 16 vCPUs.", "s-dftd3, D3 dispersion energies at several volumes (56 atoms): 1 s on 4 vCPUs (Intel Xeon).", "Together these used 43 vCPU-minutes."]}}